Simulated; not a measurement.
{"series": "Wet etching by water, with 4 further water molecules: Si–NHSiH₃, with NH₂ or F on the centre", "what_changes": "the number of F groups on the centre", "about": "These values are gathered from the members' own records, and the series may have further members that aren't given here. A pair of members is compared in the methods that have both. The methods disagree on it if two put it in opposite orders, each by more than any stated margin, and it's otherwise too close to tell if one is within that margin. Signs are counted likewise. A percentage is null where the mean size is within the margin. Agreement between methods doesn't show that they're right.", "quantities": [{"quantity": "the free-energy barrier at 25 °C, in kJ/mol, as the largest rise from the separate reactants, their complex or an intermediate", "methods_and_checks": ["Each cluster is a free molecule, whose name gives the bond that breaks after a dash, or as atoms 1 and 2 of its SMILES, and one step's rate isn't a film's etch rate. The functionals' values are def2-TZVPD single points by PySCF 2.15.1, in SMD water unless another continuum is named, on B3LYP-D4's structures, which a learned potential proposed, and with B3LYP-D4's vibrations. Any CCSD(T) is Psi4 1.11's DLPNO, with MP2's correction to the basis limit and ωB97M-V's solvation. The separate reactants are the cluster alone, and the etchant with its waters, each at 1 mol/L but for water, which is pure. Every method's barrier is along the path whose top is the lowest found by ωB97M-V, though it may start from a minimum beside that path, and every method's highest free energy is on that same path, which needn't be the lowest by the other methods. These calculations missed their check against measurements. ωB97M-V's barriers are 13 kJ/mol (17%) off on average for molecules in water, and order 49 of 53 clearly different pairs rightly, but its differences are about as far off as the measured ones are large. Against films' etch rates it's 27 kJ/mol (30%) off for Si, Ge and their compounds, and 44 (54%) too low for metals' oxides. It orders only 24 of 35 clear pairs of films rightly, and wrongly makes nitride faster than silica in dilute HF, and Ge slower than Si in H₂O₂."], "members": [{"member": "Si(NH₂)₂F–NHSiH₃", "note": "Associative.", "ωB97M-V": 59.3, "PBE0-D3(BJ)": 50.3, "r²SCAN-D4": 45.0, "LC-ωPBE-D3(BJ)": 53.9, "ωB97M-V in C-PCM": 63.2}, {"member": "SiF₃–NHSiH₃", "note": "Associative. Its record lists a doubt.", "ωB97M-V": 23.1, "PBE0-D3(BJ)": 27.1, "r²SCAN-D4": 20.7, "LC-ωPBE-D3(BJ)": 26.7, "CCSD(T)": 30.5, "ωB97M-V in C-PCM": 31.0}], "agreement": {"margin": 4.0, "all methods": {"on_each_member's_sign": {"agree": 2, "disagree": 0}, "on_each_pair's_order": {"agree": 1, "disagree": 0}}, "PBE0-D3(BJ) against ωB97M-V": {"on_each_member's_sign": {"agree": 2, "disagree": 0}, "on_each_pair's_order": {"agree": 1, "disagree": 0}, "mean_difference": -2.5, "mean_absolute_difference_as_percent_of_the_mean_size": 15.8, "mean_absolute_difference_in_changes_between_members_as_percent_of_their_mean_size": 35.9}, "r²SCAN-D4 against ωB97M-V": {"on_each_member's_sign": {"agree": 2, "disagree": 0}, "on_each_pair's_order": {"agree": 1, "disagree": 0}, "mean_difference": -8.35, "mean_absolute_difference_as_percent_of_the_mean_size": 20.3, "mean_absolute_difference_in_changes_between_members_as_percent_of_their_mean_size": 32.9}, "LC-ωPBE-D3(BJ) against ωB97M-V": {"on_each_member's_sign": {"agree": 2, "disagree": 0}, "on_each_pair's_order": {"agree": 1, "disagree": 0}, "mean_difference": -0.9, "mean_absolute_difference_as_percent_of_the_mean_size": 10.9, "mean_absolute_difference_in_changes_between_members_as_percent_of_their_mean_size": 24.9}, "ωB97M-V in C-PCM against ωB97M-V": {"on_each_member's_sign": {"agree": 2, "disagree": 0}, "on_each_pair's_order": {"agree": 1, "disagree": 0}, "mean_difference": 5.9, "mean_absolute_difference_as_percent_of_the_mean_size": 14.3, "mean_absolute_difference_in_changes_between_members_as_percent_of_their_mean_size": 11.0}}}, {"quantity": "the path's highest free energy above the separate reactants at 25 °C, in kJ/mol", "methods_and_checks": ["Each cluster is a free molecule, whose name gives the bond that breaks after a dash, or as atoms 1 and 2 of its SMILES, and one step's rate isn't a film's etch rate. The functionals' values are def2-TZVPD single points by PySCF 2.15.1, in SMD water unless another continuum is named, on B3LYP-D4's structures, which a learned potential proposed, and with B3LYP-D4's vibrations. Any CCSD(T) is Psi4 1.11's DLPNO, with MP2's correction to the basis limit and ωB97M-V's solvation. The separate reactants are the cluster alone, and the etchant with its waters, each at 1 mol/L but for water, which is pure. Every method's barrier is along the path whose top is the lowest found by ωB97M-V, though it may start from a minimum beside that path, and every method's highest free energy is on that same path, which needn't be the lowest by the other methods. These calculations missed their check against measurements. ωB97M-V's barriers are 13 kJ/mol (17%) off on average for molecules in water, and order 49 of 53 clearly different pairs rightly, but its differences are about as far off as the measured ones are large. Against films' etch rates it's 27 kJ/mol (30%) off for Si, Ge and their compounds, and 44 (54%) too low for metals' oxides. It orders only 24 of 35 clear pairs of films rightly, and wrongly makes nitride faster than silica in dilute HF, and Ge slower than Si in H₂O₂."], "members": [{"member": "Si(NH₂)₂F–NHSiH₃", "ωB97M-V": 59.3, "PBE0-D3(BJ)": 50.3, "r²SCAN-D4": 39.0, "LC-ωPBE-D3(BJ)": 53.9, "ωB97M-V in C-PCM": 63.2}, {"member": "SiF₃–NHSiH₃", "ωB97M-V": 23.1, "PBE0-D3(BJ)": 27.1, "r²SCAN-D4": 20.7, "LC-ωPBE-D3(BJ)": 26.7, "CCSD(T)": 30.5, "ωB97M-V in C-PCM": 31.0}], "agreement": {"margin": 4.0, "all methods": {"on_each_member's_sign": {"agree": 2, "disagree": 0}, "on_each_pair's_order": {"agree": 1, "disagree": 0}}, "PBE0-D3(BJ) against ωB97M-V": {"on_each_member's_sign": {"agree": 2, "disagree": 0}, "on_each_pair's_order": {"agree": 1, "disagree": 0}, "mean_difference": -2.5, "mean_absolute_difference_as_percent_of_the_mean_size": 15.8, "mean_absolute_difference_in_changes_between_members_as_percent_of_their_mean_size": 35.9}, "r²SCAN-D4 against ωB97M-V": {"on_each_member's_sign": {"agree": 2, "disagree": 0}, "on_each_pair's_order": {"agree": 1, "disagree": 0}, "mean_difference": -11.3, "mean_absolute_difference_as_percent_of_the_mean_size": 27.5, "mean_absolute_difference_in_changes_between_members_as_percent_of_their_mean_size": 49.4}, "LC-ωPBE-D3(BJ) against ωB97M-V": {"on_each_member's_sign": {"agree": 2, "disagree": 0}, "on_each_pair's_order": {"agree": 1, "disagree": 0}, "mean_difference": -0.9, "mean_absolute_difference_as_percent_of_the_mean_size": 10.9, "mean_absolute_difference_in_changes_between_members_as_percent_of_their_mean_size": 24.9}, "ωB97M-V in C-PCM against ωB97M-V": {"on_each_member's_sign": {"agree": 2, "disagree": 0}, "on_each_pair's_order": {"agree": 1, "disagree": 0}, "mean_difference": 5.9, "mean_absolute_difference_as_percent_of_the_mean_size": 14.3, "mean_absolute_difference_in_changes_between_members_as_percent_of_their_mean_size": 11.0}}}, {"quantity": "the free energy of the whole reaction with the neutral reagent, between separate molecules with no explicit water at 25 °C, in kJ/mol", "methods_and_checks": ["Each cluster is a free molecule, whose name gives the bond that breaks after a dash, or as atoms 1 and 2 of its SMILES, and one step's rate isn't a film's etch rate. The functionals' values are def2-TZVPD single points by PySCF 2.15.1, in SMD water unless another continuum is named, on B3LYP-D4's structures, which a learned potential proposed, and with B3LYP-D4's vibrations. Any CCSD(T) is Psi4 1.11's DLPNO, with MP2's correction to the basis limit and ωB97M-V's solvation. The separate reactants are the cluster alone, and the etchant with its waters, each at 1 mol/L but for water, which is pure.", "Against eight measured equilibria, ωB97M-V's net reactions are 28 kJ/mol (109%) too favourable for the four in which HF replaces a borate's OH, and 6 (47%) off on average for the rest."], "members": [{"member": "Si(NH₂)₂F–NHSiH₃", "ωB97M-V": -39.7, "PBE0-D3(BJ)": -36.4, "r²SCAN-D4": -41.8, "LC-ωPBE-D3(BJ)": -35.8, "CCSD(T)": -38.2, "ωB97M-V in C-PCM": -43.9}, {"member": "SiF₃–NHSiH₃", "ωB97M-V": -30.4, "PBE0-D3(BJ)": -28.5, "r²SCAN-D4": -34.3, "LC-ωPBE-D3(BJ)": -26.5, "CCSD(T)": -30.7, "ωB97M-V in C-PCM": -35.9}], "agreement": {"margin": 4.0, "all methods": {"on_each_member's_sign": {"agree": 2, "disagree": 0}, "on_each_pair's_order": {"agree": 1, "disagree": 0}}, "PBE0-D3(BJ) against ωB97M-V": {"on_each_member's_sign": {"agree": 2, "disagree": 0}, "on_each_pair's_order": {"agree": 1, "disagree": 0}, "mean_difference": 2.6, "mean_absolute_difference_as_percent_of_the_mean_size": 7.4, "mean_absolute_difference_in_changes_between_members_as_percent_of_their_mean_size": 15.1}, "r²SCAN-D4 against ωB97M-V": {"on_each_member's_sign": {"agree": 2, "disagree": 0}, "on_each_pair's_order": {"agree": 1, "disagree": 0}, "mean_difference": -3.0, "mean_absolute_difference_as_percent_of_the_mean_size": 8.6, "mean_absolute_difference_in_changes_between_members_as_percent_of_their_mean_size": 19.4}, "LC-ωPBE-D3(BJ) against ωB97M-V": {"on_each_member's_sign": {"agree": 2, "disagree": 0}, "on_each_pair's_order": {"agree": 1, "disagree": 0}, "mean_difference": 3.9, "mean_absolute_difference_as_percent_of_the_mean_size": 11.1, "mean_absolute_difference_in_changes_between_members_as_percent_of_their_mean_size": 0.0}, "CCSD(T) against ωB97M-V": {"on_each_member's_sign": {"agree": 2, "disagree": 0}, "on_each_pair's_order": {"agree": 1, "disagree": 0}, "mean_difference": 0.6, "mean_absolute_difference_as_percent_of_the_mean_size": 2.6, "mean_absolute_difference_in_changes_between_members_as_percent_of_their_mean_size": 19.4}, "ωB97M-V in C-PCM against ωB97M-V": {"on_each_member's_sign": {"agree": 2, "disagree": 0}, "on_each_pair's_order": {"agree": 1, "disagree": 0}, "mean_difference": -4.85, "mean_absolute_difference_as_percent_of_the_mean_size": 13.8, "mean_absolute_difference_in_changes_between_members_as_percent_of_their_mean_size": 14.0}}}]}